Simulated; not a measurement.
{"formula": "Cs11Tl6Cl29", "space_group": "C2/m", "property": "refractive index and optical absorption", "method": {"name": "r²SCAN+rVV10 by independent particles, moved to HSE06's gap, without excitons, local fields, phonons or spin–orbit coupling", "program": "dft", "known_error": "In our tests on 54 crystals with direct gaps over 1.2 eV, it missed the refractive index measured below the gap by 3% on average, while Abbe numbers were about a quarter too high, and absorption near the edge was often only half the measured."}, "notes": ["If p, d or f levels of Tl form a band edge, spin–orbit coupling mixes them, which can brighten a weak or forbidden transition, though not one that parity forbids, and can shrink the spread between polarisations.", "The onsets share the error of HSE06's gap. In our tests on 150 semiconductors to which it gave 1 to 4 eV, HSE06 missed the measured gap by 0.3 eV on average, and was up to about 1 eV too narrow in ionic ones.", "The remaining notes are on the crystal's structure and ground state.", "The gap of a halide in r²SCAN+rVV10 is typically 25 to 35% too narrow, by our tests."], "structure": {"cell": {"a": 42.363, "b": 7.409, "c": 9.186, "beta": 90.72}, "sites": [["Cs", "2a", 0, 0, 0], ["Cs", "4i", 0.0971, 0, 0.3453], ["Cs", "4i", 0.2146, 0, 0.8006], ["Cs", "4i", 0.3193, 0, 0.5559], ["Cs", "4i", 0.3532, 0, 0.0062], ["Cs", "4i", 0.45, 0, 0.3371], ["Tl", "4i", 0.1039, 0, 0.8178], ["Tl", "4i", 0.2288, 0, 0.2953], ["Tl", "4i", 0.4496, 0, 0.8147], ["Cl", "2b", 0, 0.5, 0], ["Cl", "4f", 0.25, 0.25, 0.5], ["Cl", "4i", 0.0525, 0, 0.6852], ["Cl", "4i", 0.144, 0, 0.0168], ["Cl", "4i", 0.1783, 0, 0.4384], ["Cl", "4i", 0.2861, 0, 0.2157], ["Cl", "4i", 0.3969, 0, 0.6727], ["Cl", "8j", 0.0253, 0.2516, 0.3311], ["Cl", "8j", 0.073, 0.2566, 0.0036], ["Cl", "8j", 0.1268, 0.261, 0.6748], ["Cl", "8j", 0.2131, 0.2629, 0.1339]], "relaxed_in": "r²SCAN+rVV10", "starting_structure": "a measured one from the Crystallography Open Database"}, "values": {"refractive_index_at_long_wavelengths": 1.85, "electronic_permittivity": 3.41, "refractive_index_at_589_nm": 1.92, "refractive_index_at_589_nm_by_polarisation": {"at 24° from c": 1.92, "along b": 1.92, "at 25° from a": 1.93}, "birefringence_at_long_wavelengths": 0.01, "birefringence_at_589_nm": 0.011, "abbe_number": null, "onset_of_direct_absorption_at_1_per_μm_eV": 2.87, "onset_above_band_gap_eV": 0.4, "onset_of_direct_absorption_at_10_per_μm_eV": 3.56, "direct_absorption_at_589_nm_per_μm": 0, "efficiency_of_an_ideal_solar_cell_0.5_μm_thick_by_direct_absorption_percent": 6.4}, "ground_state": {"method": "r²SCAN+rVV10", "program": "dft", "energy_above_hull_meV_per_atom": 0, "magnetic_order": "none"}, "notes_on_the_results": {"notes": ["Every transition is moved up by 0.72 eV, which makes the least direct gap 2.50 eV, as in HSE06. The band gap in HSE06 is 2.47 eV, and without phonons nothing is absorbed between the two.", "The transition across r²SCAN+rVV10's least direct gap, at Γ, is weak: its Kane energy 2|p|²/m is 0.02 eV, as a mean over polarisations. The first transition at that point whose mean Kane energy is 1 eV or more lies 2.64 eV higher.", "Direct absorption that is under 1 per μm, but can still matter in a thick piece, begins at the least direct gap of 2.50 eV.", "Some polarisation reaches 1 per μm at 2.77 eV, and at 2.93 eV all of them do, a spread of 0.15 eV. The first polarisation lies at 8° from a and the last along b, 90° apart.", "Up to 10 eV, the mean ε₂, smoothed by 0.1 eV, has peaks of 1.7 at 4.5 eV, 3.0 at 5.7 eV and 3.4 at 9.3 eV.", "The mean index rises by 0.0794 from 656 to 486 nm, for an Abbe number of 11.6, which doesn't count, since the crystal absorbs at or near those wavelengths.", "Sunlight (AM1.5G) offers 6.6 mA/cm² above the band gap of 2.47 eV, of which a film 500 nm thick on a mirror, with no reflection at its front, absorbs 3.2. With only the radiative loss of a perfect absorber with that gap, a film's efficiency would be 6.4%."]}, "run_times": {"this_property": ["HSE06 single point with band energies (46 atoms, 6 k-points, bands at 5 k-points): 64 s on 32 vCPUs (AMD EPYC).", "r²SCAN+rVV10 single point with independent-particle optics (46 atoms, 15 k-points, 439 bands, k·p interpolation between the k-points): 75 s on 16 vCPUs (AMD EPYC).", "r²SCAN+rVV10 single point with independent-particle optics (46 atoms, 15 k-points, 1 k-point for the optics, 87 empty bands): 59 s on 16 vCPUs (AMD EPYC).", "Together these used 70 vCPU-minutes."]}}